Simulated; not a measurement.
{"fragment": "MoOI2", "formula": "MoOI2", "face": "Mo(111)", "about": "Part of a network of reactions for the thermal atomic layer deposition of Mo on itself. The slab was cut from the crystal at rev-vdW-DF2's lattice (a = 3.149 Å), and is 9.7 Å thick, with its lowest 50% of atoms held. In rev-vdW-DF2 its surface energy is 8% above that of the lowest face that was tried, (110). In rev-vdW-DF2's tests of this slab with Cl, CO and an adatom, a finer k-mesh than the energies' moved an energy of adsorption by up to 0.03 eV (1.5%), a wider cell (where the site was the same) by 0.010 eV (0.6%), and more held layers by 0.06 eV (3.7%), where the percentages are of those energies' mean size.", "method": "Plane-wave PAW DFT. rev-vdW-DF2 made the structures and vibrations, from starts that learned potentials proposed, and r²SCAN+rVV10, optB88-vdW and RPBE are single points on those structures. optB88-vdW is close kin to rev-vdW-DF2, so their agreement shows little, and RPBE has no dispersion, so it binds large fragments too weakly. A star marks what is adsorbed. Each fragment is alone in its cell on a clean face, where a film that grows is crowded and rough. Energies are electronic, with no zero-point energy unless they say so. The slab is Mo84, with its lowest 42 atoms held, in a cell of 1.20 nm² by 25 Å, with a dipole correction. Its k-mesh is 2×2 shifted for structures and 3×3 shifted for energies, which are extrapolated from a Gaussian smearing of 0.2 eV. Each energy had a search for lower electronic states. rev-vdW-DF2's also tested for a magnet, and the other methods have spin only where it found one. Free molecules and solids were relaxed in rev-vdW-DF2 too, in cells and meshes of their own, and each method has one cutoff for them and the slab. Atoms count as bonded within 1.22 times the sum of their covalent radii plus 0.1 Å, and hollows of different stacking aren't told apart. Wavenumbers are with the slab held still, so by the reduced mass the stretch of a bond to one of its atoms is too low, by up to about half where that atom is much the lighter.", "search": "The learned potential PET-MAD relaxed 112 starts, which were made by docking it at random sites. It then tried 64 changes to the lowest. Another learned potential relaxed 144 more starts. DFT relaxed 5 of the proposed structures.", "known_errors": ["Against 9 binding energies of H, O and small molecules on Ru, Rh and Ir, derived from measurements, the mean absolute error was 0.33 eV (29% of the mean size) in rev-vdW-DF2, 0.49 (43%) in r²SCAN+rVV10, 0.33 (29%) in optB88-vdW and 0.29 (25%) in RPBE. In rev-vdW-DF2, all of them were too strong. RPBE's error is mostly that of NH₃ and two alkanes, which it binds too weakly or not at all. In rev-vdW-DF2, 7 differences between them of over 0.2 eV (0.61 on average) were 25% off, and 100% had the right sign. So rev-vdW-DF2 missed our pass mark (0.2 eV and 25%, with differences under 50% off and 85% right in sign). Trends between faces are barely tested. No measured case had a halogen, a precursor or a large ligand, or was on Mo or a compound.", "In all 26 whole reactions that were checked against tabulated enthalpies (of metal halides, carbonyls and RuO₄), all four methods put the way from the gaseous precursor to the film too far uphill, by a mean 1.6 to 1.9 eV a molecule (47% to 57% of the mean size). Their spread doesn't show this error, and how it's shared among the steps is unknown.", "A random 75 early fragments were searched again, about three times as hard and from another seed. In rev-vdW-DF2 that found a state over 0.1 eV lower (3% of a mean formation energy) in 6 of them, by at most 0.8 eV. The larger ones among them had had about 50 to 65 starts on PET-MAD, where later ones have 112."], "first_starts_that_became_something_else_on_PET-MAD": {"MoOI* + I*": 89, "MoO* + 2 I*": 7}, "adsorption_energy_eV": {"reaction": "MoOI2(g) → MoOI2*", "unpaired_electrons_in_the_gas": 2, "rev-vdW-DF2": -7.35, "r²SCAN+rVV10": -7.73, "optB88-vdW": -7.16, "RPBE": -5.38, "range": "2.35 eV, 34% of their mean size (0.57 eV without RPBE)", "signs": "agree"}, "formation_energy_eV": {"reaction": "Mo(solid) + 2 HI(g) + H2O(g) → MoOI2* + 2 H2(g)", "rev-vdW-DF2": -6.4, "r²SCAN+rVV10": -6.93, "optB88-vdW": -6.5, "RPBE": -4.95, "range": "1.98 eV, 32% of their mean size (0.53 eV without RPBE)", "signs": "agree"}, "desorption": {"about": "Whole, by detailed balance with an ideal gas, assuming that every collision sticks with no barrier, on 15 sites a nm². It may react sooner. The adsorbate's atoms vibrate harmonically on a rigid slab, with imaginary modes and those under 50 cm⁻¹ raised to that, which understates the entropy of what is loosely bound.", "°C": [200, 300, 400], "rev-vdW-DF2_zero_point_change_on_adsorbing_eV": 0.02, "free_energy_of_adsorption_at_10_Pa_eV": {"rev-vdW-DF2": [-5.83, -5.52, -5.22], "r²SCAN+rVV10": [-6.21, -5.9, -5.6], "optB88-vdW": [-5.64, -5.33, -5.03], "RPBE": [-3.86, -3.55, -3.25]}, "log10_rate_constant_per_s": {"rev-vdW-DF2": [-58.4, -45.0, -35.5], "r²SCAN+rVV10": [-62.5, -48.3, -38.4], "optB88-vdW": [-56.4, -43.3, -34.1], "RPBE": [-37.5, -27.7, -20.8], "range": [25.0, 20.6, 17.6], "range_without_RPBE": [6.1, 5.0, 4.3]}}, "in_rev-vdW-DF2": {"bonded": "Mo to 7 Mo; I to 3 Mo (×2); O to 2 Mo", "bonds_to_the_slab_Å": {"Mo1–Mo(s)": [2.49, 2.62, 2.86, 2.92, 2.98, 3.01, 3.19], "I2–Mo(s)": [2.85, 2.98, 2.99], "I3–Mo(s)": [2.87, 2.89, 3.33], "O4–Mo(s)": [2.04, 2.15]}, "own_bonds_Å": {"Mo1–I3": 2.88, "Mo1–O4": 1.98}, "bader_charge_e": -1.49, "bader_charges_e": {"Mo1": 0.46, "I2": -0.44, "I3": -0.43, "O4": -1.08}, "work_function_eV": {"clean": 4.27, "with_it": 4.18}, "d_band_centre_of_the_bonded_atoms_when_clean_eV": -0.15, "largest_move_of_a_slab_atom_Å": 0.18, "wavenumbers_cm-1": "35 53 57 66 105 107 111 154 189 269 401 501", "poses_and_their_eV_above_it_on_the_structures_mesh": [["Mo to 7 Mo; I to 3 Mo (×2); O to 2 Mo", 0.0], ["Mo to 7 Mo; I to 3 Mo (×2); O to 2 Mo", 0.1], ["Mo to 7 Mo; I to 1 Mo; I to 3 Mo; O to 2 Mo", 0.42], ["Mo to 7 Mo; I to 1 Mo (×2); O to 1 Mo", 0.52]], "structure_Å": "Mo1 0.00 0.00 0.95; I2 0.38 -3.29 2.06; I3 -2.62 -0.31 2.11; O4 1.82 0.71 1.26; Mo(s) 0.07 -0.19 -1.53; Mo(s) 0.91 -2.61 -0.65; Mo(s) 1.81 1.80 -0.59; Mo(s) -2.50 0.29 -0.70; Mo(s) -1.63 -2.21 0.16; Mo(s) 2.69 -0.68 0.06; Mo(s) -0.82 2.33 0.07; Mo(s) 1.72 -5.07 0.06; Mo(s) -4.97 0.80 0.04"}, "doubts": ["Some of these results are doubtful; see the notes after them."], "notes_on_the_results": {"doubts": ["It is 0.10 eV higher in rev-vdW-DF2 in the lowest pose found with no bond past the usual limit.", "In DFT 1 of its 5 starts didn't stay whole, and the lowest of those became MoOI* + I*, so this minimum may be a high and short-lived one, whose energy is no guide to how strongly the face binds it."]}, "run_times": ["a search for a fragment's poses with the learned potential PET-MAD (88 atoms): 334 s on 16 vCPUs (AMD EPYC).", "relaxations with a learned potential, and not DFT (88 atoms): 21 s on one shared H100.", "rev-vdW-DF2 relaxation of a slab, 6 runs (84 to 88 atoms): 71 to 397 s each on 16 vCPUs (AMD EPYC, Intel Xeon).", "rev-vdW-DF2 single point on a slab, with a search for lower electronic states, 3 runs (84 to 88 atoms): 55 to 929 s each on 16 vCPUs (AMD EPYC, Intel Xeon).", "r²SCAN+rVV10 single point on a slab, with a search for lower electronic states, 2 runs (84 to 88 atoms): 183 to 297 s each on 16 vCPUs (AMD EPYC).", "optB88-vdW single point on a slab, with a search for lower electronic states, 2 runs (84 to 88 atoms): 81 to 118 s each on 16 vCPUs (Intel Xeon).", "RPBE single point on a slab, with a search for lower electronic states, 2 runs (84 to 88 atoms): 107 to 168 s each on 16 vCPUs (AMD EPYC, Intel Xeon).", "rev-vdW-DF2 force constants of an adsorbate by finite differences in the DFT code (88 atoms): 523 s on 16 vCPUs (AMD EPYC)."]}